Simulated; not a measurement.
{"formula": "Sc2BiTe", "space_group": "R3m", "property": "magnetic ground state among collinear orders", "method": {"name": "r²SCAN+rVV10", "program": "dft", "known_error": "On metals with no moment on V to Ni or in an f shell in our tests, it told rightly whether a magnet has a net moment or is an antiferromagnet in 4 of 7, gave moments to 7 of 18 that have no magnetic order, and made weak magnets' moments several times too large. Its competing phases and elements may have used any of our builds. Put on one zero, their energies agreed within 0.13 meV per atom in nine of ten, but about one magnetic run in fifty ended in another state."}, "notes": ["The moments are spins alone, and a site's is that within a sphere whose radius is about 0.4 of its atom's shortest bond.", "A label such as Sc1 counts that element's sites, in the structure's order.", "The values with spin–orbit coupling rest on a further run, with no atom moved and the spins started along c. All the others leave it out.", "The polarisation is averaged over about 0.1 eV."], "caution": "Some of these results are doubtful; see the notes after them.", "values": {"magnetic_order": "ferromagnetic", "kind_of_order_is_decided_in_this_method": false, "net_moment_μB_per_formula_unit": 0.63, "magnetisation_T": 0.07, "site_moments_μB": {"Sc1": 0.31, "Sc2": 0.08}, "spin_polarisation_at_fermi_level_percent": 7, "with_spin_orbit": {"sizes_of_spin_moments_μB": {"Sc": {"from": 0.08, "to": 0.31}}, "net_spin_moment_μB_per_formula_unit": 0.64}, "without_it_on_the_same_k_points": {"sizes_of_spin_moments_μB": {"Sc": {"from": 0.08, "to": 0.3}}, "net_spin_moment_μB_per_formula_unit": 0.62}, "list_of_orders": [{"order": "parallel spins", "energy_meV_per_magnetic_atom": 0}, {"order": "spins opposed in all of the Sc1–Sc1 pairs at 7.11 Å and all at 7.60 Å (0.3 μB on only half of the Sc)", "energy_meV_per_magnetic_atom": 0.6}, {"order": "spins opposed in none of the Sc1–Sc1 pairs at 7.11 Å and all at 7.60 Å", "energy_meV_per_magnetic_atom": 4.3}, {"order": "no moments", "energy_meV_per_magnetic_atom": 15.0}]}, "structure": {"cell": {"a": 4.105, "c": 21.662}, "sites": [["Sc", "3a", 0, 0, 0], ["Sc", "3a", 0, 0, 0.1715], ["Bi", "3a", 0, 0, 0.5831], ["Te", "3a", 0, 0, 0.754]], "relaxed_in": "r²SCAN+rVV10", "starting_structure": "a calculated one from the Alexandria database"}, "ground_state": {"method": "r²SCAN+rVV10", "program": "dft", "energy_above_hull_meV_per_atom": 99}, "notes_on_the_results": {"notes": ["By their coarse meshes of k-points, the list's energies can be several meV off.", "The crystal lies 99 meV per atom above another structure of this formula, one from OQMD in space group Pbcm.", "The magnetic order is undecided, since the lowest states are too close to rank with confidence. One of them has opposed spins and no net moment, and the values are for another. DFT often gives a metal weak moments that the real one lacks, so this one's may not be real.", "This is the lowest state found from six collinear starts. The list's distances and energies, per magnetic atom, are from rougher runs with fewer k-points, on the structure relaxed from parallel spins. With the full k-points, and relaxed only where that promised a gain, the best other state lies 3.5 meV per magnetic atom higher. The atoms that count as magnetic here are half of the Sc."]}}